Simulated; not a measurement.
{"formula": "CsRbSnS3", "space_group": "C2/m", "property": "electric field gradients and quadrupole couplings", "method": {"name": "r²SCAN+rVV10", "program": "dft", "known_error": "In our tests on 74 crystals, 83 quadrupole couplings of various elements lay typically 10% from the measured ones, and within 25% four times in five, though small ones can be far off."}, "notes": ["The gradients are for atoms at rest. Vzz is the tensor's principal value of largest size. A coupling is the size of eQVzz/h, for the isotope's tabulated quadrupole moment Q (Stone, IAEA, INDC(NDS)-0833, 2021). A site's number counts its element's sites in the structure's order.", "Spin–orbit coupling is left out, which can move the gradients at and beside Sn. In our tests it moved some heavy elements' by next to nothing, and Bi's in Bi₂Se₃ by over half.", "The remaining notes are on the crystal's structure and ground state.", "The gap in r²SCAN+rVV10 is typically 20 to 30% too narrow, by our tests."], "caution": "Some of these results are doubtful; see the notes after them.", "values": {"sites": {"Cs": {"Vzz_1e21_V_per_m2": 5.63, "asymmetry": 0.09, "isotope": "133Cs", "quadrupole_coupling_size_MHz": 0.467, "highest_NQR_line_MHz": 0.1}, "Rb": {"Vzz_1e21_V_per_m2": -1.86, "asymmetry": 0.69, "Vzz_axis": "at 45° to its shortest bond (to S)", "isotope": "87Rb", "quadrupole_coupling_size_MHz": 6.0, "highest_NQR_line_MHz": 3.23}, "Sn": {"Vzz_1e21_V_per_m2": -14.6, "asymmetry": 0.9}, "S1": {"Vzz_1e21_V_per_m2": -12.5, "asymmetry": 0.5, "isotope": "33S", "quadrupole_coupling_size_MHz": 20.9, "highest_NQR_line_MHz": 10.9}, "S2": {"Vzz_1e21_V_per_m2": 16.4, "asymmetry": 0.13, "isotope": "33S", "quadrupole_coupling_size_MHz": 27.5, "highest_NQR_line_MHz": 13.8}, "S3": {"Vzz_1e21_V_per_m2": 16.0, "asymmetry": 0.11, "isotope": "33S", "quadrupole_coupling_size_MHz": 26.9, "highest_NQR_line_MHz": 13.5}}}, "structure": {"cell": {"a": 14.098, "b": 7.1, "c": 10.108, "beta": 126.68}, "sites": [["Cs", "4i", 0.1918, 0, 0.8173], ["Rb", "4i", 0.4198, 0, 0.6403], ["Sn", "4i", 0.1272, 0, 0.1951], ["S", "4g", 0, 0.2549, 0], ["S", "4i", 0.1223, 0, 0.4219], ["S", "4i", 0.3108, 0, 0.2417]], "relaxed_in": "r²SCAN+rVV10", "starting_structure": "a calculated one, made by putting other elements into a structure from the Materials Project or the Crystallography Open Database and relaxing it with the learned potential PET-OMat"}, "ground_state": {"method": "r²SCAN+rVV10", "program": "dft", "energy_above_hull_meV_per_atom": 0, "magnetic_order": "none"}, "notes_on_the_results": {"notes": ["Where the asymmetry is near 1, Vzz's sign and axis say little."]}, "run_times": {"this_property": ["r²SCAN+rVV10 single point with electric field gradients (12 atoms, 108 k-points): 22 s on 16 vCPUs (Intel Xeon)."]}}